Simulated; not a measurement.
{"fragment": "Br", "formula": "Br", "face": "TiN(100)", "about": "Part of a network of reactions for the thermal atomic layer deposition of TiN on itself. The slab was cut from the crystal at rev-vdW-DF2's lattice (a = 4.230 Å), and is 6.4 Å thick, with its lowest 50% of atoms held and N and Ti outermost. In rev-vdW-DF2 it had the lowest surface energy of 6 endings with the film's own formula, of 6 low-index faces that aren't polar, each in its smallest cell. In rev-vdW-DF2's tests of this slab with Cl, CO and an adatom, a finer k-mesh than the energies' moved an energy of adsorption by up to 0.03 eV (1.4%), a wider cell (where the site was the same) by 0.010 eV (0.5%), and more held layers by 0.12 eV (6.2%), where the percentages are of those energies' mean size. Its low work function can bring the program's warning of density in the vacuum, but 7.5 Å more vacuum moved the energies of NH₃, NH₂ and Br by under 0.001 eV (0.1% of their binding). Vibrations are taken on a rigid slab, so by the reduced mass the stretch of a bond to one of its N, other than H's, can be a quarter or more too low.", "method": "Plane-wave PAW DFT. rev-vdW-DF2 made the structures and vibrations, from starts that learned potentials proposed, and r²SCAN+rVV10, optB88-vdW and RPBE are single points on those structures. optB88-vdW is close kin to rev-vdW-DF2, so their agreement shows little, and RPBE has no dispersion, so it binds large fragments too weakly. A star marks what is adsorbed. Each fragment is alone in its cell on a clean face, where a film that grows is crowded and rough. Energies are electronic, with no zero-point energy unless they say so. The slab is Ti48N48, with its lowest 48 atoms held, in a cell of 1.07 nm² by 22.5 Å, with a dipole correction. Its k-mesh is 2×2 shifted for structures and 3×3 for energies, which are extrapolated from a Gaussian smearing of 0.2 eV. Each energy had a search for lower electronic states. rev-vdW-DF2's also tested for a magnet, and the other methods have spin only where it found one. Free molecules and solids were relaxed in rev-vdW-DF2 too, in cells and meshes of their own, and each method has one cutoff for them and the slab. Atoms count as bonded within 1.22 times the sum of their covalent radii plus 0.1 Å, and hollows of different stacking aren't told apart. Wavenumbers are with the slab held still, so by the reduced mass the stretch of a bond to one of its atoms is too low, by up to about half where that atom is much the lighter.", "search": "The learned potential PET-MAD relaxed 32 starts, which were made by docking it at random sites. Another learned potential relaxed 48 more starts. DFT relaxed 2 of the proposed structures.", "known_errors": ["Against 9 binding energies of H, O and small molecules on Ru, Rh and Ir, derived from measurements, the mean absolute error was 0.33 eV (29% of the mean size) in rev-vdW-DF2, 0.49 (43%) in r²SCAN+rVV10, 0.33 (29%) in optB88-vdW and 0.29 (25%) in RPBE. In rev-vdW-DF2, all of them were too strong. RPBE's error is mostly that of NH₃ and two alkanes, which it binds too weakly or not at all. In rev-vdW-DF2, 7 differences between them of over 0.2 eV (0.61 on average) were 25% off, and 100% had the right sign. So rev-vdW-DF2 missed our pass mark (0.2 eV and 25%, with differences under 50% off and 85% right in sign). Trends between faces are barely tested. No measured case had a halogen, a precursor or a large ligand, or was on Mo or a compound.", "A random 75 early fragments were searched again, about three times as hard and from another seed. In rev-vdW-DF2 that found a state over 0.1 eV lower (3% of a mean formation energy) in 6 of them, by at most 0.8 eV. The larger ones among them had had about 50 to 65 starts on PET-MAD, where later ones have 112."], "adsorption_energy_eV": {"reaction": "Br(g) → Br*", "unpaired_electrons_in_the_gas": 1, "rev-vdW-DF2": -3.48, "r²SCAN+rVV10": -3.76, "optB88-vdW": -3.55, "RPBE": -3.1, "range": "0.66 eV, 19% of their mean size (0.28 eV without RPBE)", "signs": "agree"}, "formation_energy_eV": {"reaction": "HBr(g) → Br* + 0.5 H2(g)", "rev-vdW-DF2": -1.8, "r²SCAN+rVV10": -2.07, "optB88-vdW": -1.93, "RPBE": -1.51, "range": "0.56 eV, 31% of their mean size (0.27 eV without RPBE)", "signs": "agree"}, "desorption": {"about": "Whole, by detailed balance with an ideal gas, assuming that every collision sticks with no barrier, on 15 sites a nm². It may react sooner. The adsorbate's atoms vibrate harmonically on a rigid slab, with imaginary modes and those under 50 cm⁻¹ raised to that, which understates the entropy of what is loosely bound.", "°C": [200, 300, 400], "rev-vdW-DF2_zero_point_change_on_adsorbing_eV": 0.02, "free_energy_of_adsorption_at_10_Pa_eV": {"rev-vdW-DF2": [-2.52, -2.32, -2.12], "r²SCAN+rVV10": [-2.79, -2.6, -2.4], "optB88-vdW": [-2.58, -2.39, -2.19], "RPBE": [-2.14, -1.94, -1.74]}, "log10_rate_constant_per_s": {"rev-vdW-DF2": [-22.9, -16.5, -12.0], "r²SCAN+rVV10": [-25.8, -18.9, -14.1], "optB88-vdW": [-23.6, -17.1, -12.5], "RPBE": [-18.8, -13.1, -9.1], "range": [7.0, 5.8, 5.0], "range_without_RPBE": [2.9, 2.4, 2.1]}}, "in_rev-vdW-DF2": {"bonded": "Br to 1 Ti", "bonds_to_the_slab_Å": {"Br1–Ti(s)": [2.54]}, "bader_charge_e": -0.66, "work_function_eV": {"clean": 3.17, "with_it": 4.21}, "d_band_centre_of_the_bonded_atoms_when_clean_eV": 0.79, "largest_move_of_a_slab_atom_Å": 0.19, "wavenumbers_cm-1": "45 46 153", "structure_Å": "Br1 0.00 0.00 2.58; Ti(s) 0.00 0.00 0.04"}, "run_times": ["a search for a fragment's poses with the learned potential PET-MAD (97 atoms): 47 s on 16 vCPUs (AMD EPYC).", "relaxations with a learned potential, and not DFT (97 atoms): 3 s on one shared H100.", "rev-vdW-DF2 relaxation of a slab, 3 runs (96 to 97 atoms): 72 to 101 s each on 16 vCPUs (AMD EPYC, Intel Xeon).", "rev-vdW-DF2 single point on a slab, with a search for lower electronic states, 3 runs (96 to 97 atoms): 50 to 388 s each on 16 vCPUs (AMD EPYC, Intel Xeon).", "r²SCAN+rVV10 single point on a slab, with a search for lower electronic states, 2 runs (96 to 97 atoms): 131 to 134 s each on 16 vCPUs (AMD EPYC).", "optB88-vdW single point on a slab, with a search for lower electronic states, 2 runs (96 to 97 atoms): 44 to 105 s each on 16 vCPUs (AMD EPYC, Intel Xeon).", "RPBE single point on a slab, with a search for lower electronic states, 2 runs (96 to 97 atoms): 47 to 48 s each on 16 vCPUs (AMD EPYC, Intel Xeon).", "rev-vdW-DF2 force constants of an adsorbate by finite differences in the DFT code (97 atoms): 92 s on 16 vCPUs (AMD EPYC)."]}